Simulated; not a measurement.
{"formula": "Al5O6(BO3)", "space_group": "Cmc2_1", "property": "vacancy", "of": {"defect": "O vacancy", "site": ["O", "8b", 0.2428, 0.1903, 0.4843], "charge": 0}, "method": {"name": "r²SCAN supercell, relaxed in a fixed cell", "program": "dft", "known_error": "In 25 pure metals the vacancy's energy was 0.3 eV from the measured one on average and up to 1.1 eV off, and O's in twelve oxides 0.8 eV and up to 1.9; no alloy or metallic compound was checked, and of magnetic compounds only two oxides, whose O vacancies were 0.3 and 0.9 eV too high."}, "notes": ["It is in a supercell of 120 atoms that repeats every 11.1 Å.", "In the compound the chemical potential of O is at most its element's, and wherever it is lower, the vacancy costs less by as much.", "Only the neutral defect was calculated, though in a crystal with a gap a charged one may cost less.", "An element's sites are numbered in the order in which the structure lists them.", "The remaining notes are on the crystal's structure and ground state.", "The gap in r²SCAN is typically 20 to 30% too narrow, by our tests."], "structure": {"cell": {"a": 5.678, "b": 14.997, "c": 7.698}, "sites": [["Al", "4a", 0, 0.0563, 0.0001], ["Al", "4a", 0, 0.2031, 0.3508], ["Al", "4a", 0, 0.2444, 0], ["Al", "8b", 0.248, 0.116, 0.6844], ["B", "4a", 0, 0.4847, 0.4623], ["O", "4a", 0, 0.0456, 0.6115], ["O", "4a", 0, 0.1478, 0.1473], ["O", "4a", 0, 0.1695, 0.8161], ["O", "4a", 0, 0.3088, 0.2489], ["O", "4a", 0, 0.4536, 0.0911], ["O", "8b", 0.2104, 0.4523, 0.398], ["O", "8b", 0.2428, 0.1903, 0.4843]], "relaxed_in": "r²SCAN", "starting_structure": "a calculated one from the Materials Project"}, "values": {"formation_energy_with_its_atom_put_in_its_element_eV": 6.7, "the_same_with_no_atom_moved_eV": 7.17, "element_as": "O₂ molecules", "change_of_net_moment_muB": 0.0}, "ground_state": {"method": "r²SCAN", "program": "dft", "energy_above_hull_meV_per_atom": 0, "magnetic_order": "none"}, "notes_on_the_results": {"notes": ["Of the sites that DFT relaxed, the cheapest is O7.", "Relaxing moves the nearest atoms: 3 Al by between 0.23 Å inwards and 0.13 Å outwards. The only distance that shortens by 0.4 Å or more, to under 3.6 Å, is Al–Al, from 3.16 to 2.75 Å.", "The crystal's gap in r²SCAN is 5.63 eV, and the vacancy leaves 2.0 electrons in it, about 1.9 eV above the valence band.", "A learned potential (PET-OMat) gave DFT its first guesses, and found no other low minimum by pushing the atoms around this vacancy. Also relaxed: O1, 0.23 eV higher (its largest move is Al's 0.39 Å and its highest filled level lies about 2.0 eV above the valence band); O2, 0.28 eV higher (its largest move is Al's 0.21 Å, its shortest new contact is Al–Al at 3.08 Å and its highest filled level lies about 1.6 eV above the valence band); O6, 0.34 eV higher (its largest move is B's 0.20 Å and its highest filled level lies about 1.7 eV above the valence band); O4, 0.38 eV higher; O5, 0.41 eV higher; O3, 0.45 eV higher."]}, "run_times": {"this_property": ["The learned potential PET-OMat, relaxations of a supercell with a vacancy (119 atoms, 7 defect positions): 2.4 min on 16 vCPUs (Intel Xeon).", "r²SCAN relaxation in a fixed cell, 10 runs (9 k-points): from 31 s (119 atoms, 4 steps) to 55 s (119 atoms, 9 steps) on 16 vCPUs (AMD EPYC), summing to 6.9 min.", "r²SCAN single point, 26 runs (119 atoms): from 20 s (9 k-points) to 58 s (9 k-points, spin-polarised) on 16 vCPUs (AMD EPYC), summing to 18 min.", "r²SCAN single point, 2 runs (30 atoms): 21 s (36 k-points) and 25 s (48 k-points) on 4 vCPUs (AMD EPYC).", "Together these used 7.4 vCPU-hours.", "Its runs, timed or not, include those on the perfect crystal, but not any shared ones behind its element's energy."]}}